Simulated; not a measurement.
{"formula": "Ag4Hg3Sn2Se9", "space_group": "P1", "property": "Seebeck coefficient against doping and temperature", "of": {"carriers": "electrons"}, "method": {"name": "Boltzmann equation at a constant relaxation time, on HSE06's bands with spin–orbit coupling, as our own script fitted them to its levels and r²SCAN's", "program": "The DFT code and BoltzTraP2 26.3.1", "known_error": "In our tests on 16 doped crystals with gaps under 1 eV in r²SCAN, it missed 66 measured coefficients by 20 μV/K in the median, and nine in ten by under 70. Our checks add no k-points between the lines that a note describes, so a value can occasionally be off by several times what they show, above all where many bands cross near an edge, as in a supercell."}, "notes": ["Each mass is that of one parabolic band with as many electrons and the same conductivity or Seebeck coefficient. Those are of the electrons alone, and count the undoped crystal's own among them.", "The values without an axis are for grains of all orientations side by side. In so low a symmetry the axes are the conductivity's principal ones, which are found anew at each doping and temperature.", "While one sign of carrier conducts, the coefficient depends on how the relaxation time changes with energy, and not on its length. The second set of values has scattering in proportion to the density of states, which in doped crystals missed measurements by more, nearly always falling short, and sometimes had the wrong sign.", "The highest power factor is sought among the dopings of 10¹⁷ to 10²¹ per cm³ that give the coefficient the carriers' own sign, and leave the Fermi level within 0.5 eV of the gap.", "Doping only moves the Fermi level in the static crystal's bands, which is crude at 10²¹ per cm³. Phonon drag and polarons are left out, and whether the crystal can be so doped or so heated isn't calculated.", "The remaining notes are on the crystal's structure and ground state.", "r²SCAN+rVV10 puts Cu's and Ag's filled d levels too high, so such a compound's gap is typically 0.6 to 1.1 eV too narrow, and can close."], "caution": "Some of these results are doubtful; see the notes after them.", "structure": {"cell": {"a": 7.378, "b": 7.234, "c": 10.409, "alpha": 93.43, "beta": 89.21, "gamma": 119.06}, "sites": [["Ag", "1a", 0, 0, 0], ["Ag", "1a", 0.0659, 0.6698, 0.2767], ["Ag", "1a", 0.0318, 0.348, 0.6717], ["Ag", "1a", 0.3008, 0.6136, -0.1065], ["Hg", "1a", 0.3139, 0.4265, 0.3386], ["Hg", "1a", 0.8131, 0.8084, 0.5416], ["Hg", "1a", 0.6887, 0.0466, 0.2542], ["Sn", "1a", 0.3714, 1.0151, 0.6146], ["Sn", "1a", 0.6569, 0.3387, -0.0367], ["Se", "1a", -0.0422, 0.3379, 0.4113], ["Se", "1a", 0.0542, 0.0065, 0.729], ["Se", "1a", 0.4078, 0.6944, 0.658], ["Se", "1a", 0.3436, 1.0438, 0.3731], ["Se", "1a", 0.3401, 0.3562, 0.0456], ["Se", "1a", 0.6812, 0.366, 0.7123], ["Se", "1a", 0.6359, -0.0166, 0.0061], ["Se", "1a", 0.6955, 0.6849, 0.3146], ["Se", "1a", 1.0104, 0.649, 0.0267]], "relaxed_in": "r²SCAN+rVV10", "starting_structure": "a calculated one from the Materials Project"}, "values": {"net_doping_per_cm3": [1e+18, 1e+19, 1e+20, 1e+21], "seebeck_coefficient_microvolt_per_K": {"300 K": [-256, -99, -27, null], "600 K": [-351, -170, -55, null], "900 K": [-407, -222, -83, null]}, "seebeck_coefficient_with_scattering_by_density_of_states_microvolt_per_K": {"300 K": [-208, -58, -5, null], "600 K": [-292, -115, -13, null], "900 K": [-344, -158, -24, null]}, "seebeck_coefficient_by_axis_microvolt_per_K": {"best conducting": {"300 K": [-256, -99, -27, null], "600 K": [-351, -170, -55, null], "900 K": [-408, -222, -83, null]}, "second": {"300 K": [-254, -97, -28, null], "600 K": [-348, -167, -56, null], "900 K": [-402, -219, -85, null]}, "third": {"300 K": [-260, -102, -27, null], "600 K": [-356, -174, -53, null], "900 K": [-412, -225, -80, null]}}, "conductivity_over_relaxation_time_1e18_per_ohm_m_s": {"300 K": [0.17, 1.5, 11, null], "600 K": [0.15, 1.4, 10, null], "900 K": [0.14, 1.3, 9.9, null]}, "conductivity_over_relaxation_time_by_axis_1e18_per_ohm_m_s": {"best conducting": {"300 K": [0.19, 1.7, 12, null], "600 K": [0.17, 1.6, 12, null], "900 K": [0.16, 1.5, 11, null]}, "second": {"300 K": [0.17, 1.5, 10, null], "600 K": [0.15, 1.4, 10, null], "900 K": [0.14, 1.3, 9.8, null]}, "third": {"300 K": [0.14, 1.3, 9.5, null], "600 K": [0.13, 1.2, 9.2, null], "900 K": [0.12, 1.2, 8.8, null]}}, "undoped_seebeck_coefficient_microvolt_per_K": {"600 K": -624, "900 K": -444}, "undoped_seebeck_coefficient_with_scattering_by_density_of_states_microvolt_per_K": {"600 K": -799, "900 K": -525}, "undoped_seebeck_coefficient_by_axis_microvolt_per_K": {"best conducting": {"600 K": -458, "900 K": -464}, "second": {"600 K": -725, "900 K": -376}, "third": {"600 K": -718, "900 K": -505}}, "undoped_conductivity_over_relaxation_time_1e18_per_ohm_m_s": {"600 K": 0.0004, "900 K": 0.017}, "undoped_conductivity_over_relaxation_time_by_axis_1e18_per_ohm_m_s": {"best conducting": {"600 K": 0.00045, "900 K": 0.019}, "second": {"600 K": 0.00043, "900 K": 0.018}, "third": {"600 K": 0.00033, "900 K": 0.015}}, "undoped_carriers_of_each_sign_per_cm3": {"600 K": 2300000000000000.0, "900 K": 1.1e+17}, "fermi_level_above_the_conduction_band_bottom_eV": {"300 K": [-0.01, 0.09, 0.38, null], "600 K": [-0.08, 0.07, 0.37, null], "900 K": [-0.18, 0.02, 0.35, null]}, "conductivity_mass_in_electron_masses": {"300 K": [0.17, 0.19, 0.27, null], "600 K": [0.19, 0.2, 0.27, null], "900 K": [0.21, 0.22, 0.28, null]}, "seebeck_mass_in_electron_masses": {"300 K": [0.15, 0.16, 0.2, null], "600 K": [0.16, 0.17, 0.2, null], "900 K": [0.17, 0.18, 0.21, null]}, "highest_power_factor_over_relaxation_time_1e10_W_per_m_K2_s": {"300 K": 1.5, "600 K": 4.3, "900 K": 7.6}, "doping_at_that_power_factor_per_cm3": {"300 K": 6e+18, "600 K": 2e+19, "900 K": 3e+19}, "seebeck_coefficient_at_that_power_factor_microvolt_per_K": {"300 K": -126, "600 K": -135, "900 K": -139}, "gap_of_these_bands_eV": 0.95}, "ground_state": {"method": "r²SCAN+rVV10", "program": "dft", "energy_above_hull_meV_per_atom": 28, "magnetic_order": "none"}, "notes_on_the_results": {"notes": ["The bands are r²SCAN's, corrected by a fit to HSE06's own levels at 37 k-points. Near the edges the fit misses a point that is left out of it by about 4 meV, on average.", "The bands have a gap of 0.95 eV, against a gap of 0.51 eV in r²SCAN with spin–orbit coupling. HSE06 was made self-consistent on a thin k-mesh, which can widen a narrow gap by about 0.05 eV.", "Within 0.3 eV of their bottom, the conduction bands have minima at Γ (one valley).", "The sums count the calculated bands' states within 1.2 eV of the band edges, with BoltzTraP2's limit on the Fermi function's argument (fd._FD_XMAX) set to 60. For the second set, our script finds the mean squared velocity at each energy in bins of 0.005 meV, on up to eight randomly shifted k-meshes.", "BoltzTraP2 interpolated the bands from 944 k-points that symmetry leaves distinct, and misses further points near the edges by about 1 meV. The crystal's lattice planes lie up to 10.4 Å apart, so each k-point near a band edge was put on a line of 12 across the zone, at right angles to those planes. As a check, the sums were repeated with lines of half as many, and with a Fourier series that is smoother from one line to the next, each time with other random shifts. That changes the given tables of Seebeck coefficients and conductivities by 2% or less, with a coefficient's size taken as at least 86 μV/K and at most 500.", "The undoped values hang on the gap, and the coefficient above all on the assumption that electrons and holes have the same relaxation time. At 600 K they hold only for a perfect crystal, since a real one's defects can outnumber so few carriers. At 300 K so few carriers cross the gap that they aren't given.", "A null Seebeck coefficient at one doping is where the Fermi level would lie over 0.5 eV beyond the gap, which wasn't calculated.", "The remaining notes are on the crystal's structure and ground state.", "The crystal's relaxation moved far from the starting structure."]}, "run_times": {"this_property": ["r²SCAN single point (18 atoms, 24 k-points): 62 s on 4 vCPUs (Intel Xeon Platinum 8488C).", "r²SCAN single point (18 atoms, 90 k-points): 22 s on 16 vCPUs (AMD EPYC).", "r²SCAN single point with band energies, 2 runs (18 atoms, 60 k-points): 55 s (bands at 15 k-points) and 11 min (bands at 178 k-points) on 4 vCPUs (AMD EPYC).", "r²SCAN single point with band energies (18 atoms, 60 k-points, bands at 7 k-points): 29 s on 16 vCPUs (AMD EPYC).", "r²SCAN+SOC single point with band energies, 9 runs (18 atoms, 48 k-points): from 64 s (bands at 9 k-points) to 2.4 min (bands at 50 k-points) on 16 vCPUs (AMD EPYC), summing to 16 min.", "Gaussian-process model of a hybrid's correction to the bands, 3 runs: 2 s each on 4 vCPUs (Intel Xeon), summing to 6 s.", "HSE06+SOC single point with band energies, 5 runs (18 atoms, 12 k-points, bands at 6 k-points, light settings): 3.2 to 5.2 min each on 32 vCPUs, summing to 22 min.", "r²SCAN+SOC single point with band energies, 13 runs (18 atoms, 48 k-points): from 2.8 min (bands at 51 k-points) to 5.4 min (bands at 52 k-points) on 16 vCPUs (Intel Xeon), summing to 45 min.", "BoltzTraP2, band interpolation and Boltzmann transport, 3 runs (18 atoms, 20 bands): from 27 s to 51 s (both of those: 944 irreducible k-points) on 4 vCPUs (Intel Xeon), summing to 2.1 min.", "BoltzTraP2, band interpolation and search for valleys (18 atoms, 20 bands, 278 irreducible k-points): 15 s on 4 vCPUs (Intel Xeon).", "Together these used 29 vCPU-hours."]}}